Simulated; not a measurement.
{"formula": "CaSc2Pd2", "space_group": "P4/mbm", "property": "Bader charges", "method": {"name": "r²SCAN, with Bader's analysis of the density", "program": "our DFT code", "known_error": "In our tests on over 100 crystals, our DFT code's and VASP's mean charges of an element differed by 0.01 e in the median, and by about 0.3 e at most, in perchlorates, where our DFT code's match a calculation with all the electrons."}, "notes": ["A Bader charge is not an oxidation state: in a salt it's usually smaller, and in an alloy it also counts how the atoms share the space.", "Our own script averages the atoms' charges, and gives any maximum of the density on a bond between two like atoms of a non-metal or metalloid to those atoms.", "Electrons between the atoms, as in an electride, count as an atom's unless the density has a maximum there."], "structure": {"cell": {"a": 7.868, "c": 3.422}, "sites": [["Ca", "2a", 0, 0, 0], ["Sc", "4h", 0.1459, 0.6459, 0.5], ["Pd", "4g", 0.3609, 0.8609, 0]], "relaxed_in": "r²SCAN", "starting_structure": "a calculated one from the Alexandria database"}, "values": {"mean_charges_e": {"Ca": 1.18, "Sc": 1.48, "Pd": -2.07}, "mean_basin_volumes_Å3": {"Ca": 15.6, "Sc": 12.9, "Pd": 32.2}}, "ground_state": {"method": "r²SCAN", "program": "our DFT code", "energy_above_hull_meV_per_atom": 100, "magnetic_order": "none"}, "run_times": {"this_property": ["Our DFT code, r²SCAN single point with Bader charges (10 atoms, 450 k-points): 18 s on 4 vCPUs (AMD EPYC)."]}}